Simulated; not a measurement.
{"formula": "Sr2Ir4SnGe3", "space_group": "P-4m2", "property": "electric field gradients and quadrupole couplings", "method": {"name": "r²SCAN", "program": "dft", "known_error": "These runs use's own PAW data, which differ from the ground state's."}, "notes": ["The gradients are for atoms at rest. Vzz is the tensor's principal value of largest size. A coupling is the size of eQVzz/h, for the isotope's tabulated quadrupole moment Q (Stone, IAEA, INDC(NDS)-0833, 2021). A site's number counts its element's sites in the structure's order.", "Spin–orbit coupling is left out, which can move the gradients at and beside Ir and Sn. In our tests it moved some heavy elements' by next to nothing, and Bi's in Bi₂Se₃ by over half."], "caution": "Some of these results are doubtful; see the notes after them.", "values": {"sites": {"Sr": {"Vzz_1e21_V_per_m2": 2.5, "asymmetry": 0.19, "isotope": "87Sr", "quadrupole_coupling_size_MHz": 18.4, "highest_NQR_line_MHz": 3.06}, "Ir1": {"Vzz_1e21_V_per_m2": 11.0, "asymmetry": 0.0, "Vzz_axis": "along c", "isotope": "191Ir", "quadrupole_coupling_size_MHz": 217, "highest_NQR_line_MHz": 109}, "Ir2": {"Vzz_1e21_V_per_m2": 10.7, "asymmetry": 0.0, "Vzz_axis": "along c", "isotope": "191Ir", "quadrupole_coupling_size_MHz": 211, "highest_NQR_line_MHz": 105}, "Ir3": {"Vzz_1e21_V_per_m2": -14.9, "asymmetry": 0.14, "Vzz_axis": "along c (towards a neighbouring Ge)", "isotope": "191Ir", "quadrupole_coupling_size_MHz": 293, "highest_NQR_line_MHz": 147}, "Sn": {"Vzz_1e21_V_per_m2": -12.1, "asymmetry": 0.0}, "Ge1": {"Vzz_1e21_V_per_m2": -6.39, "asymmetry": 0.0, "isotope": "73Ge", "quadrupole_coupling_size_MHz": 30.3, "highest_NQR_line_MHz": 5.05}, "Ge2": {"Vzz_1e21_V_per_m2": -5.4, "asymmetry": 0.01, "isotope": "73Ge", "quadrupole_coupling_size_MHz": 25.6, "highest_NQR_line_MHz": 4.27}}}, "structure": {"cell": {"a": 4.317, "c": 10.49}, "sites": [["Sr", "2g", 0, 0.5, 0.243], ["Ir", "1a", 0, 0, 0], ["Ir", "1b", 0.5, 0.5, 0], ["Ir", "2g", 0, 0.5, 0.6379], ["Sn", "1c", 0.5, 0.5, 0.5], ["Ge", "1d", 0, 0, 0.5], ["Ge", "2g", 0, 0.5, 0.8777]], "relaxed_in": "r²SCAN", "starting_structure": "a calculated one from the Alexandria database"}, "ground_state": {"method": "r²SCAN", "program": "dft", "energy_above_hull_meV_per_atom": 58, "magnetic_order": "none"}, "notes_on_the_results": {"notes": ["By Löwdin's projections in the DFT code, Ir1's d orbitals hold 8.11 electrons, and dxy + dx²−y² − (dxz + dyz)/2 − dz² is −0.28, with z along the axis of Vzz; Ir2's d orbitals hold 8.11 electrons, and dxy + dx²−y² − (dxz + dyz)/2 − dz² is −0.28, with z along the axis of Vzz; Ir3's d orbitals hold 8.22 electrons, and dxy + dx²−y² − (dxz + dyz)/2 − dz² is +0.05, with z along the axis of Vzz. These counts move charge from anions to cations, so they compare only between sites with like neighbours, and to about 0.03 electron. A positive imbalance makes Vzz more positive, but uneven p orbitals, which aren't counted, often outweigh it.", "The gradient at Ir1, Ir2 and Ir3 is less sure than the known error says.", "At Sr, Sn, Ge1 and Ge2, a coarser mesh of k-points may change the gradient by up to a quarter, or by 0.04 × 10²¹ V/m² where it is small."]}, "run_times": {"this_property": ["r²SCAN single point with electric field gradients (10 atoms, 1,960 k-points): 3.9 min on 4 vCPUs (Intel Xeon).", "r²SCAN single point with electric field gradients on a coarser k-mesh as a check (10 atoms, 968 k-points): 1.8 min on 4 vCPUs (Intel Xeon).", "r²SCAN single point (10 atoms, 432 k-points): 26 s on 4 vCPUs (AMD EPYC).", "Together these used 24 vCPU-minutes."]}}